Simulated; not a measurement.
{"formula": "InTiVF6", "space_group": "C2/c", "property": "Bader charges", "method": {"name": "r²SCAN+U (U = 1.4 eV on Ti and 1 eV on V), with Bader's analysis of the density", "program": "our DFT code", "known_error": "In our tests on over 100 crystals, our DFT code's and VASP's mean charges of an element differed by 0.01 e in the median, and by about 0.3 e at most, in perchlorates, where our DFT code's match a calculation with all the electrons."}, "notes": ["A Bader charge is not an oxidation state: in a salt it's usually smaller, and in an alloy it also counts how the atoms share the space.", "Our own script averages the atoms' charges, and gives any maximum of the density on a bond between two like atoms of a non-metal or metalloid to those atoms.", "The remaining notes are on the crystal's structure and ground state.", "The crystal's structure is within 0.1 Å of space group P-31c.", "In our tests on five chlorides and bromides, the gap in r²SCAN with a U was up to 1.5 eV too narrow. We have tested no fluoride, whose gap may be several eV too narrow.", "r²SCAN+U can choose the wrong magnetic order, or give one to a crystal that really has none.", "With a U, an order of the d orbitals can distort a crystal far more than it really does."], "values": {"mean_charges_e": {"In": 0.99, "Ti": 2.19, "V": 1.62, "F": -0.8}, "mean_basin_volumes_Å3": {"In": 30.9, "Ti": 8.3, "V": 10.9, "F": 16.2}}, "structure": {"cell": {"a": 5.479, "b": 9.568, "c": 11.656, "beta": 90.37}, "sites": [["In", "4a", 0, 0, 0], ["Ti", "4e", 0, 0.3359, 0.25], ["V", "4e", 0, 0.6692, 0.25], ["F", "8f", 0.1275, 0.4949, 0.1596], ["F", "8f", 0.1704, 0.191, 0.1597], ["F", "8f", 0.1913, 0.1818, 0.6567]], "relaxed_in": "r²SCAN+U (U = 1.4 eV on Ti and 1 eV on V)", "starting_structure": "a calculated one from the Alexandria database"}, "ground_state": {"method": "r²SCAN+U", "program": "our DFT code", "energy_above_hull_meV_per_atom": 75, "magnetic_order": "antiferromagnetic"}, "notes_on_the_results": {"notes": ["The basins leave out 4% of the cell, where the density is under 0.001 electrons per bohr³.", "The remaining notes are on the crystal's structure and ground state.", "The crystal's relaxation began in space group P-31c with 18 atoms in the primitive cell, and didn't keep that symmetry."]}, "run_times": {"this_property": ["Our DFT code, r²SCAN+U single point with Bader charges (36 atoms, 64 k-points, spin-polarised): 61 s on 16 vCPUs (AMD EPYC)."]}}